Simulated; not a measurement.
{"formula": "KAgPuTeSe2", "space_group": "P2_1/m", "property": "orbital make-up of the electronic states", "method": {"name": "r²SCAN+rVV10, with Löwdin's projections of the states", "program": "our DFT code", "known_error": "In our tests on 61 crystals, our DFT code and VASP agreed within 0.05 eV on a centre and 1 point on a share nine times in ten, but another choice of orbitals often changes a share by 10 to 60% of itself, and typically moves a centre by 0.1 eV, or by 0.3 for an early metal's d and 0.7 for a metal's p."}, "notes": ["Our DFT code projects the states on free atoms' orbitals, made orthogonal by Löwdin's method, and our own script averages over energy, so counts and shares are approximate.", "A shell's centre is the mean energy of the middle 80% of its filled states, over all its element's atoms, and its marks are the means around their 10% and 90% points. Its count includes its share of the bonds, so a formally empty shell has one too.", "In reality the 5f states of Pu are much changed by spin–orbit coupling and by correlation, which are left out, so their figures are only a rough guide.", "Densities of states are of both spins, and are converged to about 5%, except beside narrow peaks and in dips. Those at the Fermi level are averaged over about 0.1 eV, so beside a steep edge they take in its tail.", "The empty d shell of K isn't projected on, though those of Ca, Sr and Ba are. So the other atoms' figures take in part of that weight, and can read up to about a fifth higher than they would beside one of those three.", "The rest of the states lies in shells that aren't named, such as most elements' outer s, or in no orbital, as between the atoms. Most metals' empty p shells aren't projected on, so their neighbours' counts and shares take in part of that weight.", "The d shell of Pu is wide enough to take in part of the neighbours' states, so its weight in the filled states and at the Fermi level can be too high.", "These states are calculated without spin–orbit coupling, which would split Se 4p and Te 5p.", "The remaining notes are on the crystal's structure and ground state.", "A partly filled 5f shell has several states in r²SCAN, and a calculation can end in one that is up to 0.1 eV per atom above the lowest, with another gap and another ranking of the magnetic orders. In our tests, r²SCAN's volumes for metals with moments on plutonium ran from 6% too small to 10% too large.", "The ground state's moments on plutonium are the spins alone, without the orbital moments that spin–orbit coupling brings. The real moments on plutonium, and their order, may be quite different, and in many such metals they vanish.", "DFT can miss strong correlation in the 5f bands of plutonium, so the real states at the Fermi level may be quite different.", "r²SCAN+rVV10 can give a metal moments that are too large, or that the real one lacks, and can choose the wrong order."], "caution": "The crystal's structure or ground state is in some doubt; see the notes after the results.", "structure": {"cell": {"a": 8.682, "b": 4.238, "c": 9.935, "beta": 105.55}, "sites": [["K", "2e", 0.1941, 0.25, 0.2247], ["Ag", "2e", 0.0794, 0.25, 0.5884], ["Pu", "2e", 0.6746, 0.25, 0.1513], ["Te", "2e", 0.7361, 0.25, 0.4709], ["Se", "2e", 0.1139, 0.25, 0.8648], ["Se", "2e", 0.5499, 0.25, 0.8545]], "relaxed_in": "r²SCAN+rVV10", "starting_structure": "a calculated one from the Open Quantum Materials Database"}, "values": {"filled_shells": {"K 3p": {"electrons_per_atom": 6.0, "centre_eV": -13.77, "lower_mark_eV": -13.9, "upper_mark_eV": -13.6}, "Ag 4d": {"electrons_per_atom": 9.8, "centre_eV": -4.16, "lower_mark_eV": -4.9, "upper_mark_eV": -2.4}, "Pu 6d": {"electrons_per_atom": 2.4, "centre_eV": null, "lower_mark_eV": null, "upper_mark_eV": -1.4}, "Pu 5f": {"electrons_per_atom": 5.1, "centre_eV": -1.5, "lower_mark_eV": -2.4, "upper_mark_eV": -0.5}, "Te 5s": {"electrons_per_atom": 1.8, "centre_eV": -10.7, "lower_mark_eV": -10.9, "upper_mark_eV": -7.7}, "Te 5p": {"electrons_per_atom": 4.5, "centre_eV": -1.95, "lower_mark_eV": -4.5, "upper_mark_eV": -0.5}, "Se 4p": {"electrons_per_atom": 4.6, "centre_eV": -2.31, "lower_mark_eV": -3.7, "upper_mark_eV": -1.1}}, "states_at_the_fermi_level_per_eV_per_atom": 0.44, "mean_states_per_eV_per_atom_in_ranges_from_the_fermi_level": {"−1.5 to 0 eV": 0.82, "−0.3 to 0 eV": 0.27, "0 to 0.3 eV": 0.64, "0 to 1.5 eV": 0.33}, "shares_at_the_fermi_level_percent": {"Pu 5f": 79, "Te 5p": 12, "Se 4p": 3, "Ag 4d": 2, "Pu 6d": 2, "the rest": 2}, "states_at_the_fermi_level_per_eV_per_atom_of_its_element": {"Ag 4d": 0.063, "Pu 6d": 0.063, "Pu 5f": 2.08, "Te 5s": 0.002, "Te 5p": 0.3, "Se 4p": 0.04}}, "ground_state": {"method": "r²SCAN+rVV10", "program": "our DFT code", "energy_above_hull_meV_per_atom": 31, "magnetic_order": "ferromagnetic", "kind_of_order_is_decided_in_this_method": false}, "notes_on_the_results": {"notes": ["Part of Pu 6d lies far down, among the s bands, which pull its lower mark down to −12.4 eV, and can pull its centre too, which comes out at −4.13 eV, so neither is given as a value.", "Energies are from the Fermi level, and states are counted down to −12 eV, or −17 for K 3p, Pu 6d, Te 5s, Te 5p and Se 4p. A shell may have gaps between its marks, so its centre is a mean and needn't be a level. Weight in a distant band can pull a mark far out, and the centre too.", "Within 1.5 eV of the Fermi level the density of states, per eV and atom and averaged over about 0.1 eV, is highest (1.44) at the lower end of that range. Unaveraged, it is under 0.002, as in a gap or a very light band, from about +1.24 to +1.54 eV.", "The remaining notes are on the crystal's structure and ground state.", "The magnetic order is undecided, since the lowest states are too close to rank with confidence.", "A distortion to a lower symmetry strains the crystal by up to 0.2% and shifts atoms by up to 0.03 Å, which is averaged out in the structure that is given."]}, "run_times": {"this_property": ["Our DFT code, r²SCAN+rVV10 single point with density of states (48 atoms, 48 k-points, 252-point k-mesh for the density of states, spin-polarised): 1.7 h on 16 vCPUs (AMD EPYC)."]}}